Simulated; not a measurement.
{"formula": "AgSbF4", "space_group": "I4_1md", "property": "Mössbauer parameters", "of": {"nucleus": "121Sb"}, "method": {"name": "r²SCAN", "program": "dft", "known_error": "In our tests its isomer shifts missed 16 measured ones by 0.5 mm/s on average, and its quadrupole couplings missed 83 measured ones of various elements, three of them Sb's, by 10% in the median."}, "notes": ["The parameters are for atoms at rest. Velocities are for the γ ray of 37.13 keV. The coupling is eQVzz, for the ground level's tabulated quadrupole moment Q of −543 mb (Stone, IAEA, INDC(NDS)-0833, 2021).", "The isomer shift is against InSb, from the density at the nucleus by a straight line that is fitted to the measured shifts of 16 sites. In our tests that line put InSb itself at +0.47 mm/s, and not at zero. How well it ranks similar crystals hasn't been tested.", "Spin–orbit coupling is left out, which can move the gradients at and beside Sb. In our tests it moved some heavy elements' by next to nothing, and Bi's in Bi₂Se₃ by over half.", "The remaining notes are on the crystal's structure and ground state.", "r²SCAN puts Cu's and Ag's filled d levels too high, so such a compound's gap is typically 1 to 2 eV too narrow, and can close."], "structure": {"cell": {"a": 8.465, "c": 6.183}, "sites": [["Ag", "4a", 0, 0, 0], ["Sb", "4a", 0, 0, 0.4408], ["F", "8b", 0, 0.2385, 0.4941], ["F", "8b", 0, 0.3442, 0.928]], "relaxed_in": "r²SCAN", "starting_structure": "a calculated one from the Alexandria database"}, "values": {"sites": {"Sb": {"isomer_shift_mm_per_s": -3.75, "quadrupole_coupling_mm_per_s": 14.3, "Vzz_1e21_V_per_m2": -32.6, "asymmetry": 0.46, "Vzz_axis": "along c"}}}, "ground_state": {"method": "r²SCAN", "program": "dft", "energy_above_hull_meV_per_atom": 102, "magnetic_order": "none"}, "notes_on_the_results": {"notes": ["By Löwdin's projections, Sb's valence shell holds 1.63 s and 1.61 p electrons, of which the p orbital along the axis of Vzz holds 0.72 electrons, and the two across it 0.44 each on average. These counts move charge from anions to cations, so they compare only between sites with like neighbours, and to about 0.03 electron. In our tests such counts followed large changes of a gradient, but not always those of about 10%. In a few test crystals an s electron was worth about −19 mm/s of shift, and a p electron +1."]}, "run_times": {"this_property": ["r²SCAN single point with electric field gradients (12 atoms, 192 k-points): 16 s on 4 vCPUs (AMD EPYC).", "r²SCAN single point (12 atoms, 192 k-points): 18 s on 4 vCPUs (AMD EPYC).", "Together these used 2.3 vCPU-minutes."]}}